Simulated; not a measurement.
{"formula": "Sr2Ru2O7", "space_group": "Fd-3m", "property": "optical response and colour of a metal", "method": {"name": "r²SCAN", "program": "dft", "known_error": "In our tests on 21 metals, its reflectance near 633 nm missed the measured one by 4 percentage points in the median, but by 19 to 28 in copper, TiN and AuAl₂, and in an earlier test by 38 in VN."}, "notes": ["The spectrum is that of independent particles, without local fields or spin–orbit coupling. The free electrons' damping isn't calculated, but taken as 0.1 eV. The transitions between bands are smeared by 0.1 eV, and their lifetimes, which would smooth peaks and dips, are left out.", "A reflectance is a flat surface's at normal incidence, and the colour is that of its mirror reflection in daylight. They and ε are means over polarisations. The film is free-standing and has that mean ε, and the sunlight is AM1.5G. The sphere is far smaller than the wavelength, and a value for a range is a mean over photon energy. The dip is the lowest clear local minimum from 390 to 750 nm, and its place is only rough.", "These are the figures of the magnetic order that is given, and can change much with that order. The plasma energy and colour can be far off if the moments are false. Its magnetic order, with its orbitals, has less symmetry than the structure, and so adds to any difference between polarisations. Domains, or warmth, would average that part out.", "The lowest plasmon is taken as the first energy at which ε₁ rises through zero with an ε₂ under 2, or under 5 if that zero is sharp.", "The remaining notes are on the crystal's structure and ground state.", "Without a U, r²SCAN can turn an insulating oxide or halide with moments into a metal.", "r²SCAN can give a metal moments that are too large, or that the real one lacks, and can choose the wrong order."], "caution": "The crystal's structure or ground state is in some doubt; see the notes after the results.", "structure": {"origin_choice": 2, "cell": {"a": 10.439}, "sites": [["Sr", "16c", 0, 0, 0], ["Ru", "16d", 0.5, 0.5, 0.5], ["O", "8a", 0.125, 0.125, 0.125], ["O", "48f", 0.4354, 0.125, 0.125]], "relaxed_in": "r²SCAN", "starting_structure": "a calculated one from the Alexandria database"}, "values": {"unscreened_plasma_energy_of_free_electrons_eV": 1.31, "polarisation_of_plasmon_and_onset": "in the direction in which the crystal conducts best", "lowest_plasmon_eV": null, "interband_onset_eV": null, "reflectance_percent": {"450 nm": 29, "550 nm": 32, "633 nm": 38, "650 nm": 38}, "permittivity_at_633_nm": {"ε1": 4.8, "ε2": 11}, "dip_in_reflectance": {"wavelength_nm": 400, "reflectance_percent": 26}, "interband_ε2": {"0.5 eV": 3.5, "0.75 eV": 2.0, "1 eV": 3.4, "1.25 eV": 6.5, "1.5 eV": 9.8, "2 eV": 10, "3 eV": 5.8, "5 eV": 4.3}, "colour_CIELAB": {"L*": 64, "a*": 4, "b*": 6, "C*": 7}, "sunlight_absorbed_by_an_opaque_piece_percent": 67, "daylight_through_a_10_nm_film_percent": 47, "width_of_hyperbolic_range_eV": null, "absorption_of_a_small_sphere_in_water_um2_per_um3": {"400 to 700 nm": 19, "700 to 1350 nm": 4.0}, "mean_interband_ε2_from_800_to_2500_nm": 4.7}, "ground_state": {"method": "r²SCAN", "program": "dft", "energy_above_hull_meV_per_atom": 81, "magnetic_order": "ferrimagnetic"}, "notes_on_the_results": {"notes": ["The free electrons' plasma energy is 1.31 eV (1.4 at 45° from b, 1.4 at 45° from c and 1.2 along a). The plasmon is given for light polarised in the direction in which the crystal conducts best. That polarisation's ε₁ first rises through zero at 0.56 eV, but with an ε₂ of 4.1 that is too damped to count as a plasmon. With such a loss a zero counts only if its width is under a fifth of its energy, and this one's width is 0.18 eV, which depends on the assumed damping. That polarisation has no plasmon up to 24 eV.", "Up to 8 eV, the mean ε₂ of the transitions between bands has local peaks of 11 at 1.7 eV, 4.9 at 4.5 eV and 4.5 at 7.0 eV. For light polarised in the direction in which the crystal conducts best, the ε₂ of the transitions between bands is already over 1 at 0.3 eV, the lowest energy that is looked at, so no onset is given.", "Between 0.5 and 5 eV, a small sphere of it in water absorbs with its most prominent peak at 3.68 eV, where its cross-section for each volume is 44 μm² per μm³ and ε is 0.52 + 3.6i for the polarisation that absorbs most. The sphere's plasmon needs ε₁ near −3.5 and a small ε₂.", "From 0.43 eV to 0.56 eV, ε₁ is negative for one polarisation and positive for another, and that is the widest of several such stretches. But to count as hyperbolic it has to be larger in size than ε₂ in both, and no such range is 0.05 eV wide. Within that stretch it comes nearest at 0.48 eV, where ε is −4.4 + 6.2i at 45° from b and 2.0 + 3.0i at 45° from c.", "The order of its spins splits polarisations that the structure makes alike, so its contrast between polarisations and any hyperbolic range may owe something to that order, and aren't given as values.", "The remaining notes are on the crystal's structure and ground state.", "In its magnetic order, a distortion strains the crystal by up to 0.3% and shifts atoms by up to 0.03 Å, which is averaged out in the structure that is given.", "The ground state leaves out spin–orbit coupling, which is strong on Ru, and can change or remove the moments, and with them the order and any gap."]}, "run_times": {"this_property": ["r²SCAN single point with independent-particle optics (22 atoms, 300 k-points, 130 empty bands, spin-polarised): 2.6 h on 16 vCPUs (AMD EPYC)."]}}